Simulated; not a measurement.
{"formula": "ZnNi2F6", "space_group": "P4_2/mnm", "property": "band gap", "method": {"name": "HSE06, without phonons or spin–orbit coupling", "program": "dft", "known_error": "In our tests on 44 magnetic insulators of 3d metals, HSE06 missed the measured gap, mostly an edge of absorption, by 0.7 eV on average, and was usually too wide."}, "notes": ["Excitations within a partly filled d shell can absorb light far below this gap.", "The remaining notes are on the crystal's structure and ground state.", "r²SCAN+U can choose the wrong magnetic order, or give one to a crystal that really has none."], "values": {"band_gap_eV": 6.02, "gap_type": "direct", "valence_top_at": "Γ", "conduction_bottom_at": "Γ", "least_direct_gap_eV": 6.02, "sizes_of_the_largest_moments_within_atomic_spheres_μB": {"Ni": 1.76}}, "structure": {"cell": {"a": 4.675, "c": 9.289}, "sites": [["Zn", "2a", 0, 0, 0], ["Ni", "4e", 0, 0, 0.3332], ["F", "4f", 0.305, 0.305, 0], ["F", "8j", 0.3027, 0.3027, 0.3322]], "relaxed_in": "r²SCAN+U (U = 2.4 eV on Ni)", "starting_structure": "a calculated one from the Alexandria database"}, "ground_state": {"method": "r²SCAN+U", "program": "dft", "energy_above_hull_meV_per_atom": 1, "band_gap_eV": 4.84, "magnetic_order": "antiferromagnetic"}, "run_times": {"this_property": ["HSE06 single point (18 atoms, 32 k-points, spin-polarised): 29 s on 16 vCPUs (AMD EPYC)."]}}